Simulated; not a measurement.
{"formula": "LaW8O24", "space_group": "I4/mmm", "property": "magnetic ground state among collinear orders", "method": {"name": "r²SCAN+U (U = 3 eV on W)", "program": "dft", "known_error": "On oxides and halides with a U in our tests, it told rightly whether a magnet has a net moment or is an antiferromagnet in 158 of 184, missed measured ordered moments by 0.3 μB on average, and gave an order to 10 of 11 that really have none. Its competing phases and elements may have used any of our builds. Put on one zero, their energies agreed within 0.13 meV per atom in nine of ten, but about one magnetic run in fifty ended in another state."}, "notes": ["The moments are spins alone, and a site's is that within a sphere whose radius is about 0.4 of its atom's shortest bond.", "A label such as O1 counts that element's sites, in the structure's order.", "The values leave out spin–orbit coupling."], "caution": "Some of these results are doubtful; see the notes after them.", "values": {"magnetic_order": "antiferromagnetic", "kind_of_order_is_decided_in_this_method": false, "net_moment_μB_per_formula_unit": 0.0, "site_moments_μB": {"W": [0.09, -0.09], "O1": [0.03, -0.03]}, "list_of_orders": [{"order": "the ground state's order", "energy_meV_per_magnetic_atom": -12.1}, {"order": "parallel spins", "energy_meV_per_magnetic_atom": -1.4}, {"order": "no moments", "energy_meV_per_magnetic_atom": 0}]}, "structure": {"cell": {"a": 7.653, "c": 15.305}, "sites": [["La", "2a", 0, 0, 0], ["W", "16m", 0.2464, 0.2464, 0.3732], ["O", "8f", 0.25, 0.25, 0.25], ["O", "8h", 0.2433, 0.2433, 0], ["O", "16n", 0, 0.2445, 0.1225], ["O", "16n", 0, 0.2493, 0.375]], "relaxed_in": "r²SCAN+U (U = 3 eV on W)", "starting_structure": "a guess, made by putting other elements into another crystal's structure, and relaxing or resizing it with learned potentials"}, "ground_state": {"method": "r²SCAN+U", "program": "dft", "energy_above_hull_meV_per_atom": 10}, "notes_on_the_results": {"notes": ["By their coarse meshes of k-points, the list's energies can be several meV off.", "The crystal's relaxation began in space group I-4 with 33 atoms in the primitive cell, and ended within 0.03 Å of the higher symmetry of space group I4/mmm.", "The magnetic order is undecided, since the lowest states are too close to rank with confidence. The values are for one of them. Spins are parallel out to 3.77 Å, and opposed in 1/3 of the W–W pairs at 3.88 Å and in none at 5.33 Å. The spins form (001) layers 3.9 Å apart, two up and two down. The pairs that O bridges at over 140° are W–O–W at 3.77 Å (178 to 180°), all parallel; and W–O–W at 3.88 Å (173 to 174°), 1/3 opposed.", "This is the lowest state found from eight collinear starts. The list's distances and energies, per W, are from rougher runs with fewer k-points, on the structure relaxed from parallel spins. With the two compared states relaxed and with the full k-points, this state lies 2.6 meV per W below the state without moments.", "The ground state's Fermi level lies about 0.8 eV above a gap of about 1.3 eV, with 6 electrons between them for every 66 atoms.", "The crystal comes out as a metal with its U, which suits insulators: a U favours moments, and an order of charges or orbitals that would open a gap can be missed."]}}